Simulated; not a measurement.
{"formula": "Sc2InS", "space_group": "R3m", "property": "electric field gradients and quadrupole couplings", "method": {"name": "r²SCAN", "program": "dft", "known_error": "In our tests on 74 crystals, 83 quadrupole couplings of various elements lay typically 10% from the measured ones, and within 25% four times in five, though small ones can be far off."}, "notes": ["The gradients are for atoms at rest. Vzz is the tensor's principal value of largest size. A coupling is the size of eQVzz/h, for the isotope's tabulated quadrupole moment Q (Stone, IAEA, INDC(NDS)-0833, 2021). A site's number counts its element's sites in the structure's order.", "Spin–orbit coupling is left out, which can move the gradients at and beside In. In our tests it moved some heavy elements' by next to nothing, and Bi's in Bi₂Se₃ by over half."], "caution": "Some of these results are doubtful; see the notes after them.", "values": {"sites": {"Sc1": {"Vzz_1e21_V_per_m2": 0.16, "asymmetry": 0.0, "isotope": "45Sc", "quadrupole_coupling_size_MHz": 0.828, "highest_NQR_line_MHz": 0.177}, "Sc2": {"Vzz_1e21_V_per_m2": -0.27, "asymmetry": 0.0, "isotope": "45Sc", "quadrupole_coupling_size_MHz": 1.42, "highest_NQR_line_MHz": 0.304}, "In": {"Vzz_1e21_V_per_m2": -25.4, "asymmetry": 0.0, "Vzz_axis": "along c", "isotope": "115In", "quadrupole_coupling_size_MHz": 475, "highest_NQR_line_MHz": 79.1}, "S": {"Vzz_1e21_V_per_m2": 0.53, "asymmetry": 0.0, "isotope": "33S", "quadrupole_coupling_size_MHz": 0.881, "highest_NQR_line_MHz": 0.441}}}, "structure": {"cell": {"a": 3.55, "c": 23.085}, "sites": [["Sc", "3a", 0, 0, 0], ["Sc", "3a", 0, 0, 0.2041], ["In", "3a", 0, 0, 0.4352], ["S", "3a", 0, 0, 0.6031]], "relaxed_in": "r²SCAN", "starting_structure": "a calculated one from the Alexandria database"}, "ground_state": {"method": "r²SCAN", "program": "dft", "energy_above_hull_meV_per_atom": 55, "magnetic_order": "none"}, "notes_on_the_results": {"notes": ["By Löwdin's projections, In's p orbital along the axis of Vzz holds 1.12 electrons, and the two across it 0.65 each on average. These counts move charge from anions to cations, so they compare only between sites with like neighbours, and to about 0.03 electron. In our tests such counts followed large changes of a gradient, but not always those of about 10%.", "At Sc1, Sc2 and S, a coarser mesh of k-points may change the gradient by up to a quarter, or by 0.04 × 10²¹ V/m² where it is small.", "The remaining notes are on the crystal's structure and ground state.", "Another structure of this formula, one from Alexandria in space group R-3m, lies 32 meV per atom below the crystal."]}, "run_times": {"this_property": ["r²SCAN single point with electric field gradients, 2 runs (4 atoms): 13 s (6,125 k-points) and 31 s (16,000 k-points) on 16 vCPUs (AMD EPYC).", "r²SCAN single point (4 atoms, 2,700 k-points): 27 s on 4 vCPUs (AMD EPYC).", "Together these used 14 vCPU-minutes."]}}